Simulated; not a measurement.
{"kind": "a ferroelectric domain wall in a random alloy", "material": "Zn₀.₅₀₀Mg₀.₅₀₀O", "phase": "wurtzite (P6₃mc), whose non-polar parent has flat hexagonal layers. That phase is assumed, and needn't be the stable one, nor switch in practice", "condition": "on its own relaxed lattice", "wall": "180° wall on (10-10), the zigzag inversion boundary IDB*", "method": "Plane-wave PAW DFT at 0 K, with no applied field and no zero-point energy, in the DFT code, whose builds are named with the runs below. The main method is r²SCAN+rVV10, on whose forces the structures were relaxed. The periodic cell has 216 sites and two walls, and is 25 Å long. It holds one random arrangement (number 2), with the guests spread evenly over the planes, and its lattice is the single domain's, relaxed in the host's shape. The wall's energy is the mean of four walls, from two cells in which the domains have changed places, so that the alloy's local preference for either domain cancels. One wall was then put at four places, 2.8 Å apart, which climbing elastic bands join, with the wall held flat, so that all the rows of atoms in one plane reverse together. A wall that moves row by row meets lower barriers. The learned potential PET-MAD proposed starts and steps. It relaxed 6 shaken copies of each single domain, 11 of each place of the wall and several starting paths for each band, and DFT tried the lowest. A copy of a single domain in which a row had reversed wasn't counted, though in a rich alloy one can be lower. The values in r²SCAN, PBEsol, LDA and HSE06 are single points on the main method's structures, stretched as each one's lattice of the pure host is, which tend to agree better than separate relaxations would. In a rich alloy the pure host's stretch leaves the other methods under stress. The DFT code's energies are on a shifted 2×2×1 k-mesh, at a cutoff of 540 eV (510 in HSE06). Its search for lower electronic states was on for each of those points, which were closed shells, without spin.", "numerical_checks": "One arrangement in a small cell is only a sample. Along one series of AlScN the wall's energy strayed from a smooth trend by up to about 20%. Barriers hold only for the cell that is named, since in AlN eight lone defects' effects on one changed by 100% of their mean size, on average, in a cell of twice the area.", "series": ["The 180° wall on (10-10), the zigzag inversion boundary IDB*, in ZnO alloyed with Mg, in arrangement 2, changing the share of its Zn that is replaced", "The 180° wall on (10-10), the zigzag inversion boundary IDB*, in ZnO with about 50% of its Zn replaced, in arrangement 2, changing the guests"], "lab_check": "No measured barrier or binding energy was found, nor any directly measured wall energy, so those are unchecked. The main method met five of six marks on walls' structure and gap, which were set beforehand. At GaN's (10-10) wall one domain's Ga layers lie 7.5 pm along c from the other's N layers, against a measured 8 ± 1 (7% less), and the wall expands by 4.7 pm, against 0 ± 4, which is the miss (1.7% of the planes' spacing; Labat et al., doi:10.1021/acsnano.5b03857). That plane is lower than (11-20), as is seen. The gap there is unchanged within 0.4%, where luminescence suggests a fall of 0.55% (arXiv:1607.04036). That met its mark only barely, so small changes of a gap shouldn't be trusted. In GaN with 31% Sc, the steps between facing columns are 2% larger for the metals, and 15% smaller for N, than those imaged in a film that its authors modelled at that share (arXiv:2312.08645).", "wall_energy_mJ_per_m2": {"r²SCAN+rVV10": 160, "r²SCAN": 147, "PBEsol": 144, "LDA": 163, "HSE06": 131}, "mean_barrier_of_the_three_steps_in_both_directions_mJ_per_m2": {"r²SCAN+rVV10": 222, "r²SCAN": 219, "PBEsol": 211, "LDA": 234, "HSE06": 216}, "agreement": "The methods agree on the sign of the wall's energy, and span 20% of the largest value. The methods agree on the sign of the mean barrier to one step of the wall, and span 10% of the largest value.", "frame": "The wall lies in the xy plane, with the domain A above it and B below, and a step moves it upwards, so that B grows. From the non-polar parent, A's cations are shifted against its anions towards +x, and B's towards −x, and at a 90° wall both towards +z as well. A row is a line of atoms along x.", "steps": [{"band": 1, "cations_in_the_rows_that_reverse": {"Mg": 6, "Zn": 6}, "barrier_upwards_and_downwards_eV": {"r²SCAN+rVV10": [1.365, 1.349], "r²SCAN": [1.354, 1.337], "PBEsol": [1.297, 1.278], "LDA": [1.399, 1.378], "HSE06": [1.347, 1.328]}}, {"band": 2, "cations_in_the_rows_that_reverse": {"Zn": 6, "Mg": 6}, "barrier_upwards_and_downwards_eV": {"r²SCAN+rVV10": [1.391, 1.357], "r²SCAN": [1.383, 1.349], "PBEsol": [1.322, 1.292], "LDA": [1.428, 1.399], "HSE06": [1.385, 1.359]}}, {"band": 3, "cations_in_the_rows_that_reverse": {"Mg": 6, "Zn": 6}, "barrier_upwards_and_downwards_eV": {"r²SCAN+rVV10": [1.407, 1.432], "r²SCAN": [1.396, 1.422], "PBEsol": [1.366, 1.381], "LDA": [1.486, 1.492], "HSE06": [1.381, 1.403]}}], "in_r²SCAN+rVV10": {"lattice_Å": {"a": 3.247, "c": 5.134}, "shift_between_the_domains_as_a_share_of_the_pure_host's": 0.942, "wall's_area_in_the_cell_Å2": 100.0, "pure_host's_wall_energy_mJ_per_m2": 185, "bonds_and_charges": {"about": "An ion's neighbours are the counter-ions within 1.27 times the mean of its three shortest bonds.", "in_a_single_domain": {"Mg": {"ions_by_number_of_neighbours": {"4": 54}, "shortest_mean_longest_bond_Å": [1.949, 1.962, 1.979], "least_and_most_Bader_charge": [1.73, 1.74]}, "O": {"least_and_most_Bader_charge": [-1.72, -1.3]}, "Zn": {"ions_by_number_of_neighbours": {"4": 54}, "shortest_mean_longest_bond_Å": [1.958, 1.974, 1.992], "least_and_most_Bader_charge": [1.26, 1.28]}}, "within_2.9_Å_of_the_walls": {"Mg": {"ions_by_number_of_neighbours": {"4": 24}, "shortest_mean_longest_bond_Å": [1.938, 1.961, 2.012], "least_and_most_Bader_charge": [1.73, 1.74]}, "O": {"least_and_most_Bader_charge": [-1.63, -1.31]}, "Zn": {"ions_by_number_of_neighbours": {"4": 24}, "shortest_mean_longest_bond_Å": [1.942, 1.974, 2.053], "least_and_most_Bader_charge": [1.25, 1.28]}}}}, "gap_on_the_k-mesh,_which_misses_Γ,_in_a_single_domain_and_with_the_walls_eV": {"r²SCAN+rVV10": [3.1, 3.08], "HSE06": [4.28, 4.26]}, "structure_in_r²SCAN+rVV10": {"about": "The atoms within 2.9 Å of the plane where the domains were joined, in Å.", "cell": [[10.267, 0.0, 0.0], [0.0, 9.74, 0.0], [0.01, 1.61, 25.416]], "atoms": ["Mg -0.259 6.475 -1.914", "O 2.907 6.505 -1.898", "Zn -0.277 -0.014 -1.901", "O 2.917 -0.008 -1.907", "Zn -0.247 3.263 -1.892", "O 2.907 3.236 -1.911", "Mg 4.879 6.483 -1.886", "O 8.045 6.497 -1.897", "Mg 4.887 0.013 -1.873", "O 8.012 -0.002 -1.888", "Zn 4.902 3.233 -1.883", "O 8.041 3.250 -1.905", "Mg 2.311 8.126 -0.978", "O 0.309 8.097 -0.988", "Zn 2.336 1.615 -0.994", "O 0.286 1.617 -0.970", "Zn 2.357 4.862 -0.992", "O 0.320 4.879 -0.976", "Mg 7.461 8.111 -0.969", "O 5.459 8.111 -0.976", "Mg 7.504 1.638 -0.965", "O 5.498 1.618 -0.965", "Zn 7.474 4.866 -0.985", "O 5.439 4.870 -0.960", "Zn 0.371 8.103 0.988", "O 2.402 8.106 0.972", "Zn 0.378 1.626 0.995", "O 2.424 1.613 0.971", "Mg 0.396 4.851 0.972", "O 2.398 4.876 0.982", "Zn 5.509 8.109 1.001", "O 7.552 8.102 0.984", "Mg 5.505 1.613 0.994", "O 7.511 1.616 0.995", "Mg 5.524 4.863 0.992", "O 7.531 4.884 0.992", "Mg 2.957 9.716 1.895", "O -0.165 9.734 1.915", "Zn 2.976 3.251 1.901", "O -0.180 3.248 1.911", "Mg 2.974 6.497 1.892", "O -0.181 6.469 1.911", "Zn 8.111 9.732 1.896", "O 4.924 9.734 1.913", "Zn 8.104 3.241 1.894", "O 4.958 3.242 1.910", "Mg 8.121 6.498 1.923", "O 4.944 6.478 1.926"]}, "run_times": ["r²SCAN+rVV10 relaxation of the unit cell, with starts or steps proposed by the learned potential PET-MAD, and its Berry phases (4 atoms): 22 s on 8 vCPUs (AMD EPYC).", "r²SCAN+rVV10 relaxations and elastic bands of a clean wall in the DFT code, with starts or steps proposed by the learned potential PET-MAD (36 atoms): 310 s on 8 vCPUs (AMD EPYC).", "r²SCAN+rVV10 single points, with a search for lower electronic states (36 atoms): 49 s on 8 vCPUs (AMD EPYC).", "r²SCAN+rVV10 relaxations of the alloy's two single domains, in the DFT code, with starts or steps proposed by the learned potential PET-MAD (216 atoms): 368 s on 16 vCPUs (AMD EPYC).", "r²SCAN+rVV10 relaxations of the alloy with the wall at one place, in the DFT code, with starts or steps proposed by the learned potential PET-MAD, 5 runs (216 atoms): 220 to 499 s each on 16 vCPUs (AMD EPYC, Intel Xeon).", "r²SCAN+rVV10 elastic bands of one step of the wall, in the DFT code, with starts or steps proposed by the learned potential PET-MAD, 3 runs (216 atoms): 1,565 to 2,541 s each on 16 vCPUs (AMD EPYC, Intel Xeon).", "r²SCAN+rVV10 single points, with a search for lower electronic states (216 atoms): 770 s on 16 vCPUs (AMD EPYC).", "r²SCAN relaxation of the unit cell, with starts or steps proposed by the learned potential PET-MAD, and its Berry phases (4 atoms): 23 s on 8 vCPUs (AMD EPYC).", "r²SCAN single points, with a search for lower electronic states (216 atoms): 693 s on 16 vCPUs (AMD EPYC).", "PBEsol relaxation of the unit cell, with starts or steps proposed by the learned potential PET-MAD, and its Berry phases (4 atoms): 19 s on 8 vCPUs (AMD EPYC).", "PBEsol single points, with a search for lower electronic states (216 atoms): 485 s on 16 vCPUs (AMD EPYC).", "LDA relaxation of the unit cell, with starts or steps proposed by the learned potential PET-MAD, and its Berry phases (4 atoms): 22 s on 8 vCPUs (AMD EPYC).", "LDA single points, with a search for lower electronic states (216 atoms): 551 s on 16 vCPUs (AMD EPYC).", "HSE06 relaxation of the unit cell, with starts or steps proposed by the learned potential PET-MAD (4 atoms): 25 s on 8 vCPUs (AMD EPYC).", "HSE06 single points, with a search for lower electronic states (216 atoms): 203 s on one H200."]}